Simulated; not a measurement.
{"formula": "Ag2ZnSiTe4", "space_group": "I-4", "property": "point defect", "of": {"defect": "Co on Zn's site"}, "method": {"name": "HSE06 supercell at one k-point, with the atoms held where r²SCAN+rVV10 left them after a search in PBEsol, and corrected for its size", "program": "VASP 6.6.1, with our DFT code for the band gap and the permittivities, and pydefect 0.10.1 for the correction", "known_error": "Twelve levels of V to Ni in five semiconductors, none an oxide or halide, lay 0.2 eV too near the valence band on average and up to 0.75."}, "notes": ["Charges from +3 to −3 were calculated, in a supercell of 48 atoms whose images lie 11.6 Å apart. There, at one mean-value k-point, away from Γ, VASP relaxed 35 defect structures with PBEsol, and then, with r²SCAN+rVV10, the best at each charge that the defect held. A relaxation stops, often at its first step in the second functional, once it is predicted to gain under 4 meV more in the first or 8 meV in the second, and that gain is counted. One that runs out of steps may have up to 50 meV left. The size correction (after Kumagai and Oba) uses a static permittivity of 11.1 to 11.2 by axis.", "Where Co has a partly filled d or f shell, its levels are less sure, since its structures and spins are r²SCAN's, and a hybrid too can misplace such a shell.", "Only the nearest neighbours are listed, so longer bonds may be left out.", "The remaining notes are on the crystal's structure and ground state.", "r²SCAN+rVV10 puts Cu's and Ag's filled d levels too high, so such a compound's gap is typically 0.6 to 1.1 eV too narrow, and can close.", "With spin–orbit coupling a gap in r²SCAN+rVV10 is usually too narrow, so it needn't be nearer the real one than the gap without."], "values": {"host_band_gap_eV": 1.56, "stable_charges": [0, -1], "transition_levels": [{"charges": "0/-1", "above_valence_band_eV": 1.2, "below_conduction_band_eV": 0.36}]}, "structure": {"cell": {"a": 6.303, "c": 11.82}, "sites": [["Ag", "2a", 0, 0, 0], ["Ag", "2c", 0, 0.5, 0.25], ["Zn", "2b", 0, 0, 0.5], ["Si", "2d", 0, 0.5, 0.75], ["Te", "8g", 0.2242, 0.2593, 0.627]], "relaxed_in": "r²SCAN+rVV10", "starting_structure": "a calculated one, made by putting other elements into a structure from the Materials Project or the Crystallography Open Database and relaxing it with the learned potential PET-OMat"}, "ground_state": {"method": "r²SCAN+rVV10", "program": "our DFT code", "energy_above_hull_meV_per_atom": 0, "magnetic_order": "none"}, "notes_on_the_results": {"notes": ["VASP then ran HSE06 on three of the defect's structures and on the perfect cell, with the atoms held. Those are the states that were stable in r²SCAN or might become so, and the hybrid hasn't tested any other charge. The valence-band top is the perfect cell's highest level, moved by r²SCAN's step from its k-point to the true top, and the gap of 1.6 eV is HSE06's by our DFT code. These values leave out spin–orbit coupling, which narrows the ground state's gap by 0.18 eV.", "As the Fermi level rises through the gap, the defect's charge goes from 0 to −1. (0/−1) lies 1.20 eV above the valence-band top and 0.36 eV below the conduction-band bottom. No positive state was found to be stable in the gap.", "Counting from the valence-band top, the study from r²SCAN+rVV10's energies, in the same gap, has (0/−1) at 1.05 eV.", "At a charge of 0, with three unpaired electrons and 91% of the atoms' spin on one Co, it has 4 Te at 2.56 Å, where Zn had 4 Te at 2.63 Å. At a charge of −1, with two unpaired electrons and 97% of the atoms' spin on one Co, it has 4 Te at 2.53 to 2.56 Å, where Zn had 4 Te at 2.63 Å.", "In HSE06 some of the charge is in a band at a charge of +1, so that state is left out."]}, "run_times": {"this_property": ["Our DFT code, r²SCAN single point, 2 runs (8 atoms): 7 s (36 k-points) and 16 s (200 k-points) on 4 vCPUs (Intel Xeon).", "Our DFT code, r²SCAN single point with band energies, 3 runs (8 atoms): from 10 s (75 k-points, bands at 4 k-points) to 23 s (36 k-points, bands at 62 k-points) on 4 vCPUs (Intel Xeon), summing to 44 s.", "Our DFT code, HSE06 single point with band energies (8 atoms, 75 k-points, bands at 4 k-points): 75 s on 16 vCPUs (Intel Xeon).", "Our DFT code, r²SCAN DFPT Γ-point phonons, permittivity and Born charges with their ground state (8 atoms, 5×5×5 k-mesh, 6×6×6 k-mesh for the field's response in a reduced basis): 12 min on 16 vCPUs (Intel Xeon).", "pydefect, finite-size charge corrections, 41 runs: 2 to 3 s each on 4 vCPUs, summing to 90 s.", "Its runs, timed or not, include those on the perfect crystal, and the semilocal search for the defect's structures."]}}